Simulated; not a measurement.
{"formula": "Ti2VO6", "space_group": "Pnnm", "property": "shifts of the vibrations at Γ with pressure", "method": {"name": "harmonic modes at Γ, from force constants by displacements in r²SCAN+U, in cells with 2% less and more volume, with the shape and atoms relaxed, in the same magnetic order", "program": "The DFT code, with our own scripts for the modes and their slopes", "known_error": "We haven't tested a magnet's slopes against measurement, but in 14 insulators without moments, half of 62 measured slopes, all under 10 cm⁻¹ per GPa, were met within 0.4."}, "notes": ["A Grüneisen parameter is −d ln ν/d ln V, and a slope is that times the frequency over the bulk modulus, both at zero pressure and 0 K.", "In our tests, two codes' Grüneisen parameters differed by up to 0.15 for lines above 170 cm⁻¹, and mostly by up to 0.4 for those from 90 to 150, and none under 90 was compared. For a line near 90 cm⁻¹ that pressure softens fast, they were −5.9 and −4.4.", "Polar modes are taken at their transverse frequencies.", "The remaining notes are on the crystal's structure and ground state.", "r²SCAN+U can choose the wrong magnetic order, or give one to a crystal that really has none.", "A U can give moments to a compound with one d electron that really has none, as it does the metal SrVO₃, and VO₂, whose ions really pair."], "values": {"highest_mode_slope_cm-1_per_GPa": 4.8, "highest_mode_gruneisen_parameter": 0.9, "least_gruneisen_parameter_of_modes_from_50_cm-1": -0.09, "modes": [{"frequency_cm-1": 64, "symmetry": "B2u", "allowed_in": "infrared", "gruneisen_parameter": 6.3, "slope_cm-1_per_GPa": 2.6, "kinetic_energy_and_motion": "V 49%, O 30%, Ti 21%"}, {"frequency_cm-1": 106, "symmetry": "B3u", "allowed_in": "infrared", "gruneisen_parameter": 5.3, "slope_cm-1_per_GPa": 3.7, "kinetic_energy_and_motion": "Ti 50%, V 26%, O 24%"}, {"frequency_cm-1": 110, "symmetry": "B3g", "allowed_in": "Raman", "gruneisen_parameter": 1.7, "slope_cm-1_per_GPa": 1.2, "kinetic_energy_and_motion": "Ti 86%"}, {"frequency_cm-1": 149, "symmetry": "B2g", "allowed_in": "Raman", "gruneisen_parameter": 3.5, "slope_cm-1_per_GPa": 3.4, "kinetic_energy_and_motion": "Ti 90%"}, {"frequency_cm-1": 170, "symmetry": "B3g", "allowed_in": "Raman", "gruneisen_parameter": 3.13, "slope_cm-1_per_GPa": 3.5, "kinetic_energy_and_motion": "O 87%; stretches Ti–O"}, {"frequency_cm-1": 173, "symmetry": "Au", "allowed_in": "neither Raman nor infrared", "gruneisen_parameter": 1.47, "slope_cm-1_per_GPa": 1.7, "kinetic_energy_and_motion": "Ti 59%, V 31%"}, {"frequency_cm-1": 176, "symmetry": "B2u", "allowed_in": "infrared", "gruneisen_parameter": 5.99, "slope_cm-1_per_GPa": 6.9, "kinetic_energy_and_motion": "O 45%, V 31%, Ti 24%; stretches Ti–O"}, {"frequency_cm-1": 180, "symmetry": "B3u", "allowed_in": "infrared", "gruneisen_parameter": 2.18, "slope_cm-1_per_GPa": 2.6, "kinetic_energy_and_motion": "V 62%, Ti 24%"}, {"frequency_cm-1": 247, "symmetry": "B3u", "allowed_in": "infrared", "gruneisen_parameter": 1.6, "slope_cm-1_per_GPa": 2.6, "kinetic_energy_and_motion": "O 77%, V 16%"}, {"frequency_cm-1": 264, "symmetry": "B1u", "allowed_in": "infrared", "gruneisen_parameter": 3.28, "slope_cm-1_per_GPa": 5.7, "kinetic_energy_and_motion": "O 54%, V 40%; stretches Ti–O and V–O"}, {"frequency_cm-1": 269, "symmetry": "B2g", "allowed_in": "Raman", "gruneisen_parameter": -0.09, "slope_cm-1_per_GPa": -0.1, "kinetic_energy_and_motion": "O 82%, Ti 18%"}, {"frequency_cm-1": 279, "symmetry": "B1g", "allowed_in": "Raman", "gruneisen_parameter": 1.16, "slope_cm-1_per_GPa": 2.1, "kinetic_energy_and_motion": "Ti 55%, O 45%"}, {"frequency_cm-1": 293, "symmetry": "B2u", "allowed_in": "infrared", "gruneisen_parameter": 1.89, "slope_cm-1_per_GPa": 3.6, "kinetic_energy_and_motion": "O 61%, Ti 26%"}, {"frequency_cm-1": 294, "symmetry": "B3u", "allowed_in": "infrared", "gruneisen_parameter": 0.22, "slope_cm-1_per_GPa": 0.4, "kinetic_energy_and_motion": "O 81%"}, {"frequency_cm-1": 298, "symmetry": "Ag", "allowed_in": "Raman", "gruneisen_parameter": 0.25, "slope_cm-1_per_GPa": 0.5, "kinetic_energy_and_motion": "O 60%, Ti 40%"}, {"frequency_cm-1": 302, "symmetry": "Au", "allowed_in": "neither Raman nor infrared", "gruneisen_parameter": 0.54, "slope_cm-1_per_GPa": 1.1, "kinetic_energy_and_motion": "V 47%, O 43%"}, {"frequency_cm-1": 306, "symmetry": "B2u", "allowed_in": "infrared", "gruneisen_parameter": 0.08, "slope_cm-1_per_GPa": 0.2, "kinetic_energy_and_motion": "O 68%, Ti 28%"}, {"frequency_cm-1": 309, "symmetry": "Au", "allowed_in": "neither Raman nor infrared", "gruneisen_parameter": 0.52, "slope_cm-1_per_GPa": 1.1, "kinetic_energy_and_motion": "O 76%, Ti 20%"}, {"frequency_cm-1": 330, "symmetry": "B2g", "allowed_in": "Raman", "gruneisen_parameter": 1.37, "slope_cm-1_per_GPa": 3.0, "kinetic_energy_and_motion": "O 82%, Ti 18%"}, {"frequency_cm-1": 334, "symmetry": "Ag", "allowed_in": "Raman", "gruneisen_parameter": 0.55, "slope_cm-1_per_GPa": 1.2, "kinetic_energy_and_motion": "Ti 57%, O 43%"}, {"frequency_cm-1": 343, "symmetry": "B3g", "allowed_in": "Raman", "gruneisen_parameter": 1.69, "slope_cm-1_per_GPa": 3.8, "kinetic_energy_and_motion": "Ti 51%, O 49%; stretches Ti–O"}, {"frequency_cm-1": 352, "symmetry": "B2g", "allowed_in": "Raman", "gruneisen_parameter": 2.28, "slope_cm-1_per_GPa": 5.2, "kinetic_energy_and_motion": "Ti 53%, O 47%; stretches Ti–O"}, {"frequency_cm-1": 361, "symmetry": "B1u", "allowed_in": "infrared", "gruneisen_parameter": 1.12, "slope_cm-1_per_GPa": 2.6, "kinetic_energy_and_motion": "Ti 45%, V 38%, O 17%; stretches Ti–O"}, {"frequency_cm-1": 370, "symmetry": "B3u", "allowed_in": "infrared", "gruneisen_parameter": 2.69, "slope_cm-1_per_GPa": 6.5, "kinetic_energy_and_motion": "O 46%, Ti 33%, V 21%; stretches Ti–O"}, {"frequency_cm-1": 375, "symmetry": "B3g", "allowed_in": "Raman", "gruneisen_parameter": 1.0, "slope_cm-1_per_GPa": 2.5, "kinetic_energy_and_motion": "O 61%, Ti 39%; stretches Ti–O"}, {"frequency_cm-1": 379, "symmetry": "B2u", "allowed_in": "infrared", "gruneisen_parameter": 1.69, "slope_cm-1_per_GPa": 4.2, "kinetic_energy_and_motion": "O 85%"}, {"frequency_cm-1": 397, "symmetry": "B1u", "allowed_in": "infrared", "gruneisen_parameter": 0.6, "slope_cm-1_per_GPa": 1.6, "kinetic_energy_and_motion": "O 90%"}, {"frequency_cm-1": 411, "symmetry": "Au", "allowed_in": "neither Raman nor infrared", "gruneisen_parameter": 1.72, "slope_cm-1_per_GPa": 4.6, "kinetic_energy_and_motion": "O 98%; stretches Ti–O"}, {"frequency_cm-1": 412, "symmetry": "B1g", "allowed_in": "Raman", "gruneisen_parameter": 0.3, "slope_cm-1_per_GPa": 0.8, "kinetic_energy_and_motion": "O 88%"}, {"frequency_cm-1": 424, "symmetry": "B2u", "allowed_in": "infrared", "gruneisen_parameter": 1.18, "slope_cm-1_per_GPa": 3.3, "kinetic_energy_and_motion": "Ti 43%, V 34%, O 23%"}, {"frequency_cm-1": 435, "symmetry": "Ag", "allowed_in": "Raman", "gruneisen_parameter": 1.8, "slope_cm-1_per_GPa": 5.1, "kinetic_energy_and_motion": "O 100%; stretches Ti–O"}, {"frequency_cm-1": 436, "symmetry": "B2g", "allowed_in": "Raman", "gruneisen_parameter": 0.66, "slope_cm-1_per_GPa": 1.9, "kinetic_energy_and_motion": "O 85%; stretches Ti–O"}, {"frequency_cm-1": 444, "symmetry": "B3u", "allowed_in": "infrared", "gruneisen_parameter": 1.48, "slope_cm-1_per_GPa": 4.3, "kinetic_energy_and_motion": "O 92%; stretches V–O"}, {"frequency_cm-1": 460, "symmetry": "B1g", "allowed_in": "Raman", "gruneisen_parameter": 0.81, "slope_cm-1_per_GPa": 2.4, "kinetic_energy_and_motion": "O 97%"}, {"frequency_cm-1": 475, "symmetry": "B3g", "allowed_in": "Raman", "gruneisen_parameter": 1.04, "slope_cm-1_per_GPa": 3.2, "kinetic_energy_and_motion": "O 100%; stretches Ti–O"}, {"frequency_cm-1": 485, "symmetry": "B1u", "allowed_in": "infrared", "gruneisen_parameter": 1.06, "slope_cm-1_per_GPa": 3.3, "kinetic_energy_and_motion": "O 99%"}, {"frequency_cm-1": 506, "symmetry": "Ag", "allowed_in": "Raman", "gruneisen_parameter": 1.04, "slope_cm-1_per_GPa": 3.5, "kinetic_energy_and_motion": "O 97%"}, {"frequency_cm-1": 526, "symmetry": "Au", "allowed_in": "neither Raman nor infrared", "gruneisen_parameter": 1.45, "slope_cm-1_per_GPa": 5.0, "kinetic_energy_and_motion": "O 88%; stretches Ti–O"}, {"frequency_cm-1": 526, "symmetry": "B2u", "allowed_in": "infrared", "gruneisen_parameter": 0.87, "slope_cm-1_per_GPa": 3.0, "kinetic_energy_and_motion": "O 72%, V 24%"}, {"frequency_cm-1": 558, "symmetry": "Ag", "allowed_in": "Raman", "gruneisen_parameter": 0.7, "slope_cm-1_per_GPa": 2.5, "kinetic_energy_and_motion": "O 100%; stretches Ti–O"}, {"frequency_cm-1": 561, "symmetry": "B3g", "allowed_in": "Raman", "gruneisen_parameter": 1.16, "slope_cm-1_per_GPa": 4.2, "kinetic_energy_and_motion": "O 88%; stretches Ti–O"}, {"frequency_cm-1": 574, "symmetry": "B3u", "allowed_in": "infrared", "gruneisen_parameter": 1.0, "slope_cm-1_per_GPa": 3.8, "kinetic_energy_and_motion": "O 69%, Ti 23%; stretches Ti–O"}, {"frequency_cm-1": 576, "symmetry": "B1g", "allowed_in": "Raman", "gruneisen_parameter": 0.81, "slope_cm-1_per_GPa": 3.0, "kinetic_energy_and_motion": "O 81%, Ti 19%"}, {"frequency_cm-1": 582, "symmetry": "B2g", "allowed_in": "Raman", "gruneisen_parameter": 1.28, "slope_cm-1_per_GPa": 4.9, "kinetic_energy_and_motion": "O 94%; stretches Ti–O"}, {"frequency_cm-1": 623, "symmetry": "B3u", "allowed_in": "infrared", "gruneisen_parameter": 0.29, "slope_cm-1_per_GPa": 1.2, "kinetic_energy_and_motion": "O 57%, V 28%; stretches V–O"}, {"frequency_cm-1": 636, "symmetry": "Au", "allowed_in": "neither Raman nor infrared", "gruneisen_parameter": 1.13, "slope_cm-1_per_GPa": 4.7, "kinetic_energy_and_motion": "O 84%; stretches V–O and Ti–O"}, {"frequency_cm-1": 653, "symmetry": "B2u", "allowed_in": "infrared", "gruneisen_parameter": 0.56, "slope_cm-1_per_GPa": 2.4, "kinetic_energy_and_motion": "O 75%; stretches V–O and Ti–O"}, {"frequency_cm-1": 704, "symmetry": "B1g", "allowed_in": "Raman", "gruneisen_parameter": 0.16, "slope_cm-1_per_GPa": 0.8, "kinetic_energy_and_motion": "O 100%; stretches V–O"}, {"frequency_cm-1": 730, "symmetry": "Ag", "allowed_in": "Raman", "gruneisen_parameter": 0.38, "slope_cm-1_per_GPa": 1.8, "kinetic_energy_and_motion": "O 99%; stretches V–O"}, {"frequency_cm-1": 751, "symmetry": "B1u", "allowed_in": "infrared", "gruneisen_parameter": 0.96, "slope_cm-1_per_GPa": 4.7, "kinetic_energy_and_motion": "O 99%; stretches Ti–O"}, {"frequency_cm-1": 822, "symmetry": "B1g", "allowed_in": "Raman", "gruneisen_parameter": 0.9, "slope_cm-1_per_GPa": 4.8, "kinetic_energy_and_motion": "O 89%; stretches Ti–O"}], "bulk_modulus_GPa": 153, "percent_change_of_axes_for_1_percent_of_volume": {"a": 0.62, "b": 0.21, "c": 0.17}}, "structure": {"cell": {"a": 4.665, "b": 4.969, "c": 8.412}, "sites": [["Ti", "4e", 0, 0, 0.1932], ["V", "2c", 0, 0.5, 0], ["O", "4g", 0.1867, 0.18, 0], ["O", "8h", 0.2337, 0.6668, 0.1712]], "relaxed_in": "r²SCAN+U (U = 1.4 eV on Ti and 1 eV on V)", "starting_structure": "a calculated one from the Alexandria database"}, "ground_state": {"method": "r²SCAN+U", "program": "dft", "energy_above_hull_meV_per_atom": 50, "magnetic_order": "antiferromagnetic"}, "notes_on_the_results": {"notes": ["A separate calculation of its harmonic spectrum, by frozen waves, found no imaginary mode at its own wavevectors.", "The remaining notes are on the crystal's structure and ground state.", "Another structure of this formula, one from Alexandria in space group P4_2/mnm, lies 29 meV per atom below the crystal."]}, "run_times": {"this_property": ["r²SCAN+U relaxation in a fixed cell, 6 runs (18 atoms, 192 k-points, spin-polarised): from 25 s (2 steps) to 52 s (5 steps) on 16 vCPUs (AMD EPYC), summing to 4.0 min.", "r²SCAN+U finite-difference Γ-point phonons with their ground state, 3 runs (18 atoms, 120 k-points, spin-polarised): 5.8 to 7.5 min each on 16 vCPUs (AMD EPYC), summing to 20 min.", "Together these used 6.4 vCPU-hours."]}}